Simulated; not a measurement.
{"formula": "Ag", "space_group": "Fm-3m", "property": "vacancy", "of": {"defect": "Ag vacancy", "charge": 0}, "method": {"name": "r²SCAN supercell, relaxed in a fixed cell", "program": "dft", "known_error": "In 25 pure metals the vacancy's energy was 0.3 eV from the measured one on average and up to 1.1 eV off; no alloy or metallic compound was checked, and of magnetic compounds only two oxides, whose O vacancies were 0.3 and 0.9 eV too high."}, "notes": ["It is in a supercell of 48 atoms that repeats every 10.1 Å."], "values": {"formation_energy_with_its_atom_put_in_its_element_eV": 0.85, "the_same_with_no_atom_moved_eV": 0.89, "element_as": "fcc Ag (space group Fm-3m)", "change_of_net_moment_muB": 0.0}, "measured": ["Measured on Ag (fcc, Fm-3m): vacancy formation energy 1.08 eV.", "Measured on Ag (Fm-3m): vacancy formation energy 1.09 eV (length and x-ray expansion).", "Measured on Ag (Fm-3m): vacancy formation energy 1.13 eV (best value from quenching and positron annihilation)."], "structure": {"cell": {"a": 4.105}, "sites": [["Ag", "4a", 0, 0, 0]], "relaxed_in": "r²SCAN", "starting_structure": "a calculated one from the Open Quantum Materials Database"}, "ground_state": {"method": "r²SCAN", "program": "dft", "energy_above_hull_meV_per_atom": 0, "magnetic_order": "none"}, "notes_on_the_results": {"notes": ["Relaxing moves the nearest atoms: 12 Ag by 0.04 Å inwards.", "A learned potential (PET-OMat) gave DFT its first guess, and found no other low minimum by pushing the atoms around this vacancy.", "The remaining notes are on the crystal's structure and ground state.", "The crystal's relaxation began in space group I4/mmm with 1 atom in the primitive cell, and ended within 0.03 Å of the higher symmetry of space group Fm-3m."]}, "run_times": {"this_property": ["The learned potential PET-OMat, relaxations of a supercell with a vacancy (47 atoms, 1 defect position): 20 s on 16 vCPUs (Intel Xeon).", "r²SCAN relaxation in a fixed cell, 2 runs (24 k-points): 22 s (48 atoms, 3 steps) and 32 s (47 atoms, 4 steps) on 16 vCPUs (Intel Xeon).", "r²SCAN single point, 4 runs (47 atoms): from 22 s (24 k-points) to 1.7 min (192 k-points) on 16 vCPUs, summing to 3.5 min.", "r²SCAN single point, 2 runs (1 atom): 6 s (1,152 k-points) and 29 s (9,216 k-points) on 4 vCPUs (AMD EPYC).", "Together these used 78 vCPU-minutes.", "Its runs, timed or not, include those on the perfect crystal, but not any shared ones behind its element's energy."]}}